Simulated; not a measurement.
{"formula": "Pb4Zr3TiO12", "space_group": "P1", "property": "Raman spectrum", "method": {"name": "harmonic modes at Γ, from force constants, Born charges and Raman tensors by perturbation theory in r²SCAN, with Placzek's formula for a powder's areas at 532 nm and 300 K, off resonance", "program": "The DFT code, with our own scripts for the modes, their symmetries and their areas", "known_error": "In our tests on 40 insulators, half of 110 measured Raman lines were met within 1.4%, and nine in ten within 7%; the line of largest area was the one that is measured strongest in 8 of 10 crystals (whose spectra we took from memory), and no efficiency was set against a measured one."}, "notes": ["Strongest means of largest area. Widths aren't calculated, and a narrow line may stand taller.", "Only a few kinds of bond are examined in naming a mode's motion, so it may also stretch others.", "Polar modes are given at their transverse frequencies, with only the Raman area that is scattered within about 15 cm⁻¹ of those. Their longitudinal and oblique waves scatter at other frequencies, and are left out of the lines, the total and the shares.", "The vibrations are calculated without spin–orbit coupling, which can shift them with such heavy atoms.", "Stability away from Γ wasn't calculated.", "The remaining notes are on the crystal's structure and ground state.", "In a wide-gap oxide of Ti, V, Nb, Ta, Mo or W, the gap in r²SCAN is typically 0 to 15% below the measured edge of absorption, by our tests.", "With spin–orbit coupling a gap in r²SCAN is usually too narrow, so it needn't be nearer the real one than the gap without."], "caution": "Some of these results are doubtful; see the notes after them.", "structure": {"cell": {"a": 5.81, "b": 5.876, "c": 10.075, "alpha": 73.4, "beta": 90.15, "gamma": 60.12}, "sites": [["Pb", "1a", 0, 0, 0], ["Pb", "1a", 0.2376, 0.5019, 0.7444], ["Pb", "1a", 0.4798, 0.0087, 0.476], ["Pb", "1a", 0.7277, 0.5178, 0.2364], ["Zr", "1a", 0.1369, 0.6946, 0.3721], ["Zr", "1a", 0.6442, 0.6903, 0.8777], ["Zr", "1a", 0.892, 0.1885, 0.6255], ["Ti", "1a", 0.3901, 0.1994, 0.1219], ["O", "1a", 0.0122, 0.8871, 0.5159], ["O", "1a", 0.0321, 0.3847, 0.0228], ["O", "1a", 0.0361, 0.3901, 0.4848], ["O", "1a", 0.2971, 0.8864, 0.7402], ["O", "1a", 0.3059, 0.9024, 0.2602], ["O", "1a", 0.3111, 0.3876, 0.2541], ["O", "1a", 0.5038, 0.9061, 0.0148], ["O", "1a", 0.5144, 0.39, 0.5116], ["O", "1a", 0.5263, 0.3901, -0.0004], ["O", "1a", 0.7748, 0.9036, 0.2382], ["O", "1a", 0.8227, 0.8853, 0.7706], ["O", "1a", 0.82, 0.3858, 0.7708]], "relaxed_in": "r²SCAN", "starting_structure": "a calculated one from the Materials Project"}, "values": {"lines_allowed_by_symmetry": 57, "strongest_line_cm-1": 71, "strongest_line_percent_of_area": 6, "strongest_line_efficiency_1e-9_per_cm_per_sr": 160, "total_efficiency_1e-9_per_cm_per_sr": 2600, "lines": [{"frequency_cm-1": 31, "symmetry": "A", "area_percent_of_strongest": null, "kinetic_energy_and_motion": "Pb 89%"}, {"frequency_cm-1": 43, "symmetry": "A", "area_percent_of_strongest": null, "kinetic_energy_and_motion": "Pb 93%"}, {"frequency_cm-1": 51, "symmetry": "A", "area_percent_of_strongest": 48, "kinetic_energy_and_motion": "Pb 95%"}, {"frequency_cm-1": 53, "symmetry": "A", "area_percent_of_strongest": 43, "kinetic_energy_and_motion": "Pb 93%"}, {"frequency_cm-1": 54, "symmetry": "A", "area_percent_of_strongest": 62, "kinetic_energy_and_motion": "Pb 80%"}, {"frequency_cm-1": 57, "symmetry": "A", "area_percent_of_strongest": 16, "kinetic_energy_and_motion": "Pb 88%"}, {"frequency_cm-1": 66, "symmetry": "A", "area_percent_of_strongest": 78, "kinetic_energy_and_motion": "Pb 60%, O 34%"}, {"frequency_cm-1": 68, "symmetry": "A", "area_percent_of_strongest": 99, "kinetic_energy_and_motion": "Pb 54%, O 39%"}, {"frequency_cm-1": 71, "symmetry": "A", "area_percent_of_strongest": 100, "kinetic_energy_and_motion": "Pb 61%, O 30%"}, {"frequency_cm-1": 77, "symmetry": "A", "area_percent_of_strongest": 69, "kinetic_energy_and_motion": "Pb 53%, O 35%"}, {"frequency_cm-1": 83, "symmetry": "A", "area_percent_of_strongest": 40, "kinetic_energy_and_motion": "Pb 50%, O 34%"}, {"frequency_cm-1": 93, "symmetry": "A", "area_percent_of_strongest": 13, "kinetic_energy_and_motion": "Pb 90%"}, {"frequency_cm-1": 126, "symmetry": "A", "area_percent_of_strongest": 11, "kinetic_energy_and_motion": "O 76%, Zr 16%"}, {"frequency_cm-1": 132, "symmetry": "A", "area_percent_of_strongest": 8, "kinetic_energy_and_motion": "O 79%"}, {"frequency_cm-1": 145, "symmetry": "A", "area_percent_of_strongest": 83, "kinetic_energy_and_motion": "O 42%, Zr 28%, Pb 26%"}, {"frequency_cm-1": 147, "symmetry": "A", "area_percent_of_strongest": 43, "kinetic_energy_and_motion": "O 66%, Zr 21%"}, {"frequency_cm-1": 150, "symmetry": "A", "area_percent_of_strongest": 13, "kinetic_energy_and_motion": "O 92%"}, {"frequency_cm-1": 159, "symmetry": "A", "area_percent_of_strongest": 5, "kinetic_energy_and_motion": "O 77%, Zr 15%"}, {"frequency_cm-1": 167, "symmetry": "A", "area_percent_of_strongest": 36, "kinetic_energy_and_motion": "O 62%, Zr 24%"}, {"frequency_cm-1": 200, "symmetry": "A", "area_percent_of_strongest": 14, "kinetic_energy_and_motion": "O 49%, Zr 47%"}, {"frequency_cm-1": 204, "symmetry": "A", "area_percent_of_strongest": 18, "kinetic_energy_and_motion": "O 76%, Zr 20%"}, {"frequency_cm-1": 209, "symmetry": "A", "area_percent_of_strongest": 21, "kinetic_energy_and_motion": "Zr 54%, O 41%"}, {"frequency_cm-1": 213, "symmetry": "A", "area_percent_of_strongest": 13, "kinetic_energy_and_motion": "O 74%, Zr 24%"}, {"frequency_cm-1": 218, "symmetry": "A", "area_percent_of_strongest": 29, "kinetic_energy_and_motion": "O 58%, Zr 37%"}, {"frequency_cm-1": 227, "symmetry": "A", "area_percent_of_strongest": 31, "kinetic_energy_and_motion": "O 81%, Zr 16%"}, {"frequency_cm-1": 233, "symmetry": "A", "area_percent_of_strongest": 24, "kinetic_energy_and_motion": "O 49%, Zr 45%"}, {"frequency_cm-1": 240, "symmetry": "A", "area_percent_of_strongest": 21, "kinetic_energy_and_motion": "Zr 48%, O 42%"}, {"frequency_cm-1": 249, "symmetry": "A", "area_percent_of_strongest": 23, "kinetic_energy_and_motion": "Zr 58%, O 33%"}, {"frequency_cm-1": 254, "symmetry": "A", "area_percent_of_strongest": 55, "kinetic_energy_and_motion": "O 54%, Zr 43%"}, {"frequency_cm-1": 258, "symmetry": "A", "area_percent_of_strongest": 24, "kinetic_energy_and_motion": "Zr 64%, O 26%"}, {"frequency_cm-1": 270, "symmetry": "A", "area_percent_of_strongest": 46, "kinetic_energy_and_motion": "Zr 49%, O 45%"}, {"frequency_cm-1": 278, "symmetry": "A", "area_percent_of_strongest": 53, "kinetic_energy_and_motion": "O 87%"}, {"frequency_cm-1": 284, "symmetry": "A", "area_percent_of_strongest": 28, "kinetic_energy_and_motion": "O 69%, Ti 19%"}, {"frequency_cm-1": 285, "symmetry": "A", "area_percent_of_strongest": 24, "kinetic_energy_and_motion": "O 64%, Zr 25%"}, {"frequency_cm-1": 292, "symmetry": "A", "area_percent_of_strongest": 24, "kinetic_energy_and_motion": "O 87%"}, {"frequency_cm-1": 294, "symmetry": "A", "area_percent_of_strongest": 27, "kinetic_energy_and_motion": "O 65%, Ti 26%"}, {"frequency_cm-1": 304, "symmetry": "A", "area_percent_of_strongest": 20, "kinetic_energy_and_motion": "O 61%, Ti 30%"}, {"frequency_cm-1": 307, "symmetry": "A", "area_percent_of_strongest": 17, "kinetic_energy_and_motion": "O 51%, Ti 24%, Zr 23%"}, {"frequency_cm-1": 331, "symmetry": "A", "area_percent_of_strongest": 4, "kinetic_energy_and_motion": "O 96%"}, {"frequency_cm-1": 340, "symmetry": "A", "area_percent_of_strongest": 11, "kinetic_energy_and_motion": "O 95%"}, {"frequency_cm-1": 344, "symmetry": "A", "area_percent_of_strongest": 24, "kinetic_energy_and_motion": "O 65%, Ti 31%"}, {"frequency_cm-1": 346, "symmetry": "A", "area_percent_of_strongest": 18, "kinetic_energy_and_motion": "O 90%"}, {"frequency_cm-1": 385, "symmetry": "A", "area_percent_of_strongest": 2, "kinetic_energy_and_motion": "O 93%"}, {"frequency_cm-1": 396, "symmetry": "A", "area_percent_of_strongest": 5, "kinetic_energy_and_motion": "O 88%"}, {"frequency_cm-1": 401, "symmetry": "A", "area_percent_of_strongest": 6, "kinetic_energy_and_motion": "O 90%"}, {"frequency_cm-1": 486, "symmetry": "A", "area_percent_of_strongest": 18, "kinetic_energy_and_motion": "O 97%; stretches Ti–O"}, {"frequency_cm-1": 489, "symmetry": "A", "area_percent_of_strongest": 16, "kinetic_energy_and_motion": "O 97%"}, {"frequency_cm-1": 512, "symmetry": "A", "area_percent_of_strongest": 6, "kinetic_energy_and_motion": "O 84%; stretches Ti–O"}, {"frequency_cm-1": 529, "symmetry": "A", "area_percent_of_strongest": 20, "kinetic_energy_and_motion": "O 95%"}, {"frequency_cm-1": 539, "symmetry": "A", "area_percent_of_strongest": 36, "kinetic_energy_and_motion": "O 84%; stretches Ti–O"}, {"frequency_cm-1": 542, "symmetry": "A", "area_percent_of_strongest": 96, "kinetic_energy_and_motion": "O 94%; stretches Ti–O"}, {"frequency_cm-1": 557, "symmetry": "A", "area_percent_of_strongest": 15, "kinetic_energy_and_motion": "O 95%"}, {"frequency_cm-1": 561, "symmetry": "A", "area_percent_of_strongest": 11, "kinetic_energy_and_motion": "O 94%"}, {"frequency_cm-1": 567, "symmetry": "A", "area_percent_of_strongest": 9, "kinetic_energy_and_motion": "O 94%"}, {"frequency_cm-1": 738, "symmetry": "A", "area_percent_of_strongest": 22, "kinetic_energy_and_motion": "O 95%; stretches Ti–O"}, {"frequency_cm-1": 748, "symmetry": "A", "area_percent_of_strongest": 3, "kinetic_energy_and_motion": "O 93%"}, {"frequency_cm-1": 800, "symmetry": "A", "area_percent_of_strongest": "<1", "kinetic_energy_and_motion": "O 99%"}], "optical_modes_by_where_symmetry_allows_them": {"Raman and infrared": "57A"}, "mean_electronic_permittivity": 5.78}, "ground_state": {"method": "r²SCAN", "program": "dft", "energy_above_hull_meV_per_atom": 35, "magnetic_order": "none"}, "notes_on_the_results": {"notes": ["Its lines under 50 cm⁻¹ aren't counted among the strongest, in the shares or in the efficiencies. They lie close to the laser's own line, and their areas go nearly as the inverse square of an unsure frequency. As calculated, and in percent of the strongest line above 50 cm⁻¹, those areas are 67 at 31 and 21 at 43 cm⁻¹.", "The line at 68 cm⁻¹ is 99% as strong as the strongest, so a small error could make them change places.", "In the vibration at 71 cm⁻¹, with the largest move of an atom taken as 0.1 Å, the first-order changes of length include −0.02 to +0.02 Å for Ti–O (1.87 to 2.17 Å long, and changing most at 2.12), −0.02 to +0.01 Å for Zr–O (2.01 to 2.26 Å long, and changing most at 2.01) and −0.07 to +0.13 Å for Pb–O (2.42 to 2.90 Å long, and changing most at 2.80)."]}, "run_times": {"this_property": ["r²SCAN DFPT Γ-point phonons, permittivity and Born charges with their ground state (20 atoms, 32 k-points, further k-points of its own for the field's response): 1.8 min on 16 vCPUs (AMD EPYC).", "r²SCAN DFPT Γ-point phonons with their ground state (20 atoms, 140 k-points): 4.0 min on 16 vCPUs (AMD EPYC).", "r²SCAN DFPT Raman tensors and χ⁽²⁾ with their ground state (20 atoms, 18 k-points, 48-point k-mesh for the density and further k-points of its own for the field's response): 7.6 min on 16 vCPUs (AMD EPYC).", "Together these used 3.6 vCPU-hours."]}}